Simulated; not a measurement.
{"formula": "Nd7O5(SeO3)4Cl3", "space_group": "P-1", "property": "relaxed structure and formation energy", "method": {"name": "r²SCAN", "program": "our DFT code", "known_error": "On compounds of trivalent lanthanides with 4f in the core in our tests, it missed measured volumes by 1.5% and five formation enthalpies by 0.1 eV per atom on average. Its competing phases and elements may have used any of our builds. Put on one zero, their energies agreed within 0.13 meV per atom in nine of ten, but about one magnetic run in fifty ended in another state."}, "notes": ["The hull is built from a list of measured and predicted phases of these elements, in the same method. Most of those were relaxed by a learned potential and then loosely by DFT, which in a few left the potential's cell as it was.", "A label such as Nd1 counts that element's sites, in the structure's order.", "The formation energy is relative to double hcp Nd, trigonal Se, Cl₂ molecules and O₂ molecules.", "Our list of phases has no other structure of this formula, so none was compared.", "Nd is calculated as trivalent, with its 4f electrons held in the core, so their moment and levels are left out. Its PAW file is pslibrary's, regenerated with an added f projector that was set by agreement with VASP.", "Holding 4f in the core leaves false steps in formation energy from one lanthanide to the next. In our tests against measurement, and relative to La₂O₃, the sesquioxides in plain r²SCAN are bound too weakly by 0.4 eV for each Pr, 0.25 for Nd and 0.1 for Sm, and too strongly by up to 0.1 for Tb to Er and 0.2 for Tm. Gd's and Lu's, with 4f in the valence, are 0.15 and 0.2 too weak on that scale. The steps are smaller in alloys. The energy above the hull mostly cancels these steps. A frozen 4f shell overstates the lanthanides' contraction. In our r²SCAN tests against measured cells, insulators' volumes were typically 2% too large with Pr or Nd and 1 to 2% too small with Dy to Tm, against 0.5% too large with Y, La or Lu.", "The gap in r²SCAN is usually too narrow, but the 4f levels that are left out, above all Pr's and Tb's, can really lie inside a wide gap, and make the real one narrower still."], "values": {"formation_energy_eV_per_atom": -2.598, "energy_above_hull_meV_per_atom": 0, "band_gap_eV": 4.35, "gap_is_direct": false, "least_direct_gap_eV": 4.39, "density_g_per_cm3": 5.46, "volume_Å3_per_atom": 16.73, "magnetic_order_without_4f_moments": "none", "dimensions_of_bonding": 3, "is_polar": false, "nearest_neighbours_Å": {"Se–O": 1.67, "Nd–O": 2.32, "Nd–Cl": 2.9}, "neighbours": {"Nd1": "8 O at 2.32 to 2.88 Å and 1 Cl at 3.29 Å", "Nd2 and Nd5": "8 O at 2.33 to 2.63 Å [distorted NdO₈ cube]", "Nd3 and Nd7": "6 O at 2.32 to 2.68 Å and 2 Cl at 3.03 to 3.15 Å", "Nd4": "5 O at 2.33 to 2.44 Å and 3 Cl (1 at 2.90, 1 at 2.95 and 1 at 3.14 Å)", "Nd6": "7 O at 2.36 to 2.79 Å and 1 Cl at 3.47 Å [1 more O at 3.19 Å]", "Se1, Se2, Se3 and Se4": "3 O at 1.67 to 1.75 Å [SeO₃ trigonal pyramid]", "Cl1 and Cl3": "3 Nd at 2.95 to 3.29 Å", "Cl2": "3 Nd (1 at 2.90, 1 at 3.03 and 1 at 3.47 Å, the nearest two 113° apart)", "O1, O3, O5, O6, O10 and O12": "1 Se at 1.67 to 1.71 Å and 2 Nd at 2.41 to 2.63 Å", "O2, O13, O16 and O17": "1 Se at 1.73 to 1.75 Å and 3 Nd at 2.42 to 2.80 Å", "O4 and O9": "4 Nd at 2.32 to 2.43 Å", "O7": "1 Se at 1.67 Å and 1 Nd at 2.44 Å", "O8 and O11": "4 Nd at 2.32 to 2.50 Å", "O14": "1 Se at 1.73 Å and 3 Nd (1 at 2.42, 1 at 2.79 and 1 at 2.88 Å)", "O15": "4 Nd at 2.36 to 2.41 Å"}, "shortest_distances_of_other_pairs_Å": {"Nd–Se": 3.33, "Nd–Nd": 3.63}, "lowest_mixture_of_other_formulas": [{"formula": "Nd5O4(SeO3)2Cl3", "space_group": "C2/m", "share_of_atoms": 0.645, "formation_energy_eV_per_atom": -2.77, "structure_is_by_analogy": true}, {"formula": "Nd2(SeO3)3", "space_group": "Pnma", "share_of_atoms": 0.301, "formation_energy_eV_per_atom": -2.003, "structure_is_from": "the Materials Project"}, {"formula": "Nd2O3", "space_group": "Ia-3", "share_of_atoms": 0.054, "formation_energy_eV_per_atom": -3.616, "structure_is_from": "the Materials Project"}], "energy_above_that_mixture_meV_per_atom": -14}, "structure": {"cell": {"a": 6.989, "b": 9.584, "c": 15.738, "alpha": 87.66, "beta": 81.86, "gamma": 83.81}, "sites": [["Nd", "2i", 0.1095, 0.1596, 0.3095], ["Nd", "2i", 0.1206, 0.9926, 0.8661], ["Nd", "2i", 0.1335, 0.8388, 0.4483], ["Nd", "2i", 0.3382, 0.6387, 0.7545], ["Nd", "2i", 0.3661, 0.9974, 0.6284], ["Nd", "2i", 0.3682, 0.1597, 0.045], ["Nd", "2i", 0.376, 0.8458, 0.1923], ["Se", "2i", 0.1464, 0.7127, 0.9979], ["Se", "2i", 0.14, 0.2832, 0.7331], ["Se", "2i", 0.1949, 0.4423, 0.1641], ["Se", "2i", 0.3768, 0.2897, 0.4604], ["Cl", "2i", 0.2106, 0.6101, 0.5855], ["Cl", "2i", 0.348, 0.4028, 0.8762], ["Cl", "2i", 0.3704, 0.6063, 0.3288], ["O", "2i", 0.0033, 0.3875, 0.2323], ["O", "2i", 0.0307, 0.1445, 0.9972], ["O", "2i", 0.0432, 0.7779, 0.1977], ["O", "2i", 0.0815, 0.9592, 0.5758], ["O", "2i", 0.1123, 0.2221, 0.6375], ["O", "2i", 0.1627, 0.2252, 0.4624], ["O", "2i", 0.1659, 0.3825, 0.069], ["O", "2i", 0.188, 0.0536, 0.1645], ["O", "2i", 0.1989, 0.869, 0.7381], ["O", "2i", 0.2495, 0.745, 0.8949], ["O", "2i", 0.3132, 0.9569, 0.3314], ["O", "2i", 0.3167, 0.781, 0.0458], ["O", "2i", 0.3132, 0.1482, 0.7559], ["O", "2i", 0.3689, 0.3131, 0.1915], ["O", "2i", 0.4188, 0.0331, 0.9161], ["O", "2i", 0.452, 0.2436, 0.3551], ["O", "2i", 0.4878, 0.8485, 0.4926]], "relaxed_in": "r²SCAN", "before_relaxation": {"source": "a calculated one from the Materials Project", "space_group": "P-1", "cell": {"a": 7.03, "b": 9.595, "c": 15.869, "alpha": 87.77, "beta": 81.85, "gamma": 84.65}, "sites": [["Nd", "2i", 0.1134, 0.1598, 0.309], ["Nd", "2i", 0.1206, 0.9935, 0.8661], ["Nd", "2i", 0.1292, 0.8391, 0.4483], ["Nd", "2i", 0.3317, 0.6393, 0.7546], ["Nd", "2i", 0.3648, 0.9969, 0.6286], ["Nd", "2i", 0.3734, 0.1598, 0.0459], ["Nd", "2i", 0.3729, 0.8448, 0.1926], ["Se", "2i", 0.1406, 0.7102, 0.9975], ["Se", "2i", 0.1472, 0.2867, 0.7326], ["Se", "2i", 0.2053, 0.4459, 0.1651], ["Se", "2i", 0.3837, 0.2923, 0.4612], ["Cl", "2i", 0.2026, 0.6069, 0.5859], ["Cl", "2i", 0.3512, 0.4034, 0.8761], ["Cl", "2i", 0.3727, 0.6063, 0.3301], ["O", "2i", 0.006, 0.3914, 0.2316], ["O", "2i", 0.0346, 0.144, 0.998], ["O", "2i", 0.0407, 0.7722, 0.1969], ["O", "2i", 0.0808, 0.9586, 0.5759], ["O", "2i", 0.1146, 0.2241, 0.637], ["O", "2i", 0.1659, 0.2274, 0.4621], ["O", "2i", 0.1797, 0.387, 0.0682], ["O", "2i", 0.1885, 0.0516, 0.1639], ["O", "2i", 0.1951, 0.8689, 0.7385], ["O", "2i", 0.2515, 0.7464, 0.8947], ["O", "2i", 0.3108, 0.9577, 0.331], ["O", "2i", 0.3135, 0.7762, 0.0477], ["O", "2i", 0.3168, 0.147, 0.7557], ["O", "2i", 0.3728, 0.3116, 0.1943], ["O", "2i", 0.4198, 0.0342, 0.9167], ["O", "2i", 0.4594, 0.2442, 0.3552], ["O", "2i", 0.4834, 0.8485, 0.4912]]}}, "notes_on_the_results": {"notes": ["DFT reaches this structure both by itself and after a learned potential has taken the relaxation's first steps. No distortion of lower symmetry was looked for, except any that an order of spins or orbitals brings, so the crystal may be unstable against one.", "Through its 0 to 3 Cl and 5 to 8 O, each Nd shares faces with 0 to 2 Nd, edges with 4 to 9 Nd and 0 to 2 Se, and corners with 0 to 4 Nd and 0 to 4 Se. Through its 3 O, each Se shares edges with 1 to 2 Nd, and corners with 2 to 5 Nd.", "The relaxed crystal is itself among the listed phases, one from the Materials Project, and the Materials Project or the COD lists a sample in its space group.", "No moments survive from a start with parallel spins.", "The band gap is indirect, from Γ to the zone-boundary point k = (0.5, 0.5, 0). The least direct gap lies at the zone-boundary point k = (0.5, 0.5, 0). Here k is in the reciprocal axes of the conventional cell."]}, "run_times": {"relaxation_and_ground_state": ["The learned potential PET-OMat, first guess at the structure, which DFT may not use (62 atoms): 25 s on 4 vCPUs (AMD EPYC).", "Our DFT code, r²SCAN single point, 3 runs (62 atoms): from 27 s (12 k-points, spin-polarised) to 47 s (40 k-points) on 16 vCPUs (AMD EPYC), summing to 1.8 min.", "Our DFT code, r²SCAN relaxation, 2 runs (62 atoms): 24 s (6 k-points, 7 steps) and 30 s (12 k-points, 9 steps) on 16 vCPUs (AMD EPYC).", "Our DFT code, r²SCAN single point with band energies, 2 runs (62 atoms, 12 k-points): 37 s (bands at 30 k-points) and 51 s (bands at 61 k-points) on 16 vCPUs (AMD EPYC).", "Together these used 68 vCPU-minutes."]}}